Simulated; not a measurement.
{"property": "formation energy and charge levels of a defect in a 2D semiconductor or insulator", "host": "monolayer antimonene (buckled honeycomb)", "formula": "Sb", "defect": "an adatom of F", "symbol": "F_ad", "series": ["Adatoms on monolayer antimonene, with what is put in changing", "Monolayers with F as an adatom, with the host changing"], "method": "Plane-wave PAW DFT in our DFT code, on a free-standing monolayer that repeats only in its plane, with no symmetry and no vibrations. r²SCAN+rVV10 made 100 rough relaxations in a cell of 24 sites at one k-point, from different sites, remade bonds, random moves and net spins, and from the lowest neutral shapes among 120 relaxations in the learned potential PET-MAD and in another. r²SCAN+rVV10 relaxed the lowest few at each charge in the main cell of 72 sites at Γ, and HSE06, which has no dispersion here, relaxed the lowest few of those, and each charge's shape at the next. r²SCAN+rVV10 also tried HSE06's lowest. rev-vdW-DF2 relaxed only r²SCAN+rVV10's lowest, or failing that HSE06's. Each of these three functionals has its own lattice, which is held. Forces were brought under 0.025 eV/Å. The charges from −2 to +2 were tried. The screened hybrid is a single point on HSE06's structure. It is r²SCAN with a share of exact exchange that follows the sheet's calculated screening, from 7% at short range to 100% at long range. Spin–orbit coupling is only in the values that name it, which are single points with any moment along the normal. Each listed charge's lowest state in the main cell was tested by our DFT code's search for lower electronic states. A charged cell is corrected to a lone defect by our own form of the dielectric-slab correction (after Komsa and others, Phys. Rev. X 4, 031044), with r²SCAN+rVV10's static polarisabilities and the far atoms' potentials.", "lab_check_and_known_error": "This kind missed its lab check for levels, sites and ionisation energies, and passed it for the type of doping. The levels were measured by tunnelling in Mo and W dichalcogenides on substrates, while these sheets are free, and are themselves uncertain by 0.1 to 0.35 eV. With spin–orbit shifts added, HSE06's one-electron levels missed 21 measured depths by 0.30 eV on average (14% of the gap, against a mark of 10%), mostly by being shallower, and ordered 87% of clearly different pairs rightly. Its charge transition levels missed 12 by 0.29 eV (15%), the screened hybrid's by 0.27 (14%), and both ordered only 55% rightly. HSE06 had the measured type of doping in 24 of 26 cases, and the site, shape or spin in 10 of 14, some of them measured on thicker crystals, and two hosts' ionisation energies missed by 3% on average. Before doubtful measurements were set aside those were 25 of 29, 10 of 15 and, for three hosts, 6%. No formation energy was checked against a measurement. In r²SCAN+rVV10, and mostly in Mo and W dichalcogenides, a cell about twice as large moved formation energies and levels by 0.02 eV on average (under 1% of the mean energy or gap), though a shallow carrier's can move by 0.2. In that functional VASP repeated 49 formation energies to 0.02 eV on average (0.7% of their mean size), and 99 levels to under 0.01 eV (0.3% of the gap). In 59 cases from across this kind, a search with three times the starts found an HSE06 state that was over 0.1 eV lower (4% of a typical gap) at 10 of 195 charges, by up to 0.85 eV, though at none in a Mo or W dichalcogenide.", "definitions": "A defect counts as named while its guests stay near their sites and no other atom leaves its own by most of a bond. Other defects of the same atoms, such as swaps, weren't searched in full. Charge transition levels are thermodynamic, between the lowest shapes and spins found at each charge, and include the weakly screened energy of charging a sheet in vacuum. Of the band gaps, only the screened hybrid's and G₀W₀'s have that energy too, so a level just beyond another method's edge (a negative depth) can be inside a free sheet's gap. The screened hybrid's depths can be a few tenths of an eV too large, as its gap is mostly wider than G₀W₀'s and lacks spin–orbit coupling. A substrate or a dielectric would narrow the gap, and make donors and acceptors shallower. A carrier spreads over the cell if its mean weight on the outer half of the atoms is over 60% of that on all. A charge that is only such a carrier isn't counted, and a method that doesn't hold a charge has no value for its levels. A defect that is positive at mid-gap acts as a donor, and one that is negative as an acceptor, while a neutral one may still be a deep trap. There two charges are given where a level lies within 0.1 eV, and a neutral defect's spread carrier counts as given up. The screening length is 2π times the in-plane polarisability. One-electron levels are Kohn–Sham eigenvalues above that method's valence band, aligned by the far atoms with no charge correction. They're among the ten bands on either side of the last filled one, less those that spread over the cell. Without spin or spin–orbit coupling each holds two electrons. HSE06's solid reservoirs have r²SCAN+rVV10's cells, which are scaled to its own minimum unless they hold layers, chains or molecules. In a limit that is rich in one of the host's elements, the monolayer sets the other's, and no further compound is considered. A method in which the monolayer is unstable against its elements has no such limits. Heights count from the bent sheet, and nearest atoms are in Å from the defect's middle, with z along the normal. Moments are Hirshfeld's. A small v is a vacancy.", "notes": ["F_ad(+1) bends or strains the whole cell, so its energy depends on the cell's size.", "At the charge +2, r²SCAN+rVV10 didn't hold a further hole at the defect.", "At the charge -2, r²SCAN+rVV10 didn't hold a further electron at the defect."], "host_values": {"lattice_constants_Å": {"HSE06": [4.08], "r²SCAN+rVV10": [4.071], "rev-vdW-DF2": [4.098]}, "bonds_in_HSE06_Å": {"Sb–Sb": [2.85]}, "band_gap_eV": {"HSE06": 1.8, "screened hybrid": 2.53, "r²SCAN+rVV10": 1.5, "rev-vdW-DF2": 1.22, "r²SCAN+rVV10 with spin–orbit coupling": 1.23, "G₀W₀ from r²SCAN, on HSE06's structure": 2.48}, "valence_band_from_the_vacuum_eV": {"HSE06": -5.24, "screened hybrid": -5.63, "r²SCAN+rVV10": -5.07, "rev-vdW-DF2": -4.96, "r²SCAN+rVV10 with spin–orbit coupling": -4.8}, "static_screening_length_in_r²SCAN+rVV10_Å": 31.1}, "formation_energy_when_neutral_eV": {"from F₂ gas": {"HSE06": -2.0, "r²SCAN+rVV10": -2.26, "rev-vdW-DF2": -2.26}}, "energy_released_as_the_free_neutral_atom_joins_the_sheet_eV": {"HSE06": 2.77, "r²SCAN+rVV10": 3.12, "rev-vdW-DF2": 3.44}, "charge_with_the_Fermi_level_at_mid_gap": {"HSE06": "0 or -1", "screened hybrid": "0 or -1", "r²SCAN+rVV10": "0 or -1", "rev-vdW-DF2": "0 or -1"}, "charges_stable_within_the_gap": {"HSE06": [1, 0, -1], "screened hybrid": [1, 0, -1]}, "charge_transition_levels": [{"transition": "(+1/0)", "from_the_vacuum_eV": {"HSE06": -4.91, "screened hybrid": -5.03, "r²SCAN+rVV10": -5.06, "rev-vdW-DF2": -5.12, "r²SCAN+rVV10 with spin–orbit coupling": -5.11}, "above_the_valence_band_eV": {"HSE06": 0.34, "screened hybrid": 0.6, "r²SCAN+rVV10": 0.01, "rev-vdW-DF2": -0.17, "r²SCAN+rVV10 with spin–orbit coupling": -0.31}, "below_the_conduction_band_eV": {"HSE06": 1.46, "screened hybrid": 1.93, "r²SCAN+rVV10": 1.49, "rev-vdW-DF2": 1.39, "r²SCAN+rVV10 with spin–orbit coupling": 1.54}}, {"transition": "(0/-1)", "from_the_vacuum_eV": {"HSE06": -4.34, "screened hybrid": -4.37, "r²SCAN+rVV10": -4.34, "rev-vdW-DF2": -4.36, "r²SCAN+rVV10 with spin–orbit coupling": -4.28}, "above_the_valence_band_eV": {"HSE06": 0.9, "screened hybrid": 1.26, "r²SCAN+rVV10": 0.73, "rev-vdW-DF2": 0.59, "r²SCAN+rVV10 with spin–orbit coupling": 0.52}, "below_the_conduction_band_eV": {"HSE06": 0.9, "screened hybrid": 1.27, "r²SCAN+rVV10": 0.77, "rev-vdW-DF2": 0.63, "r²SCAN+rVV10 with spin–orbit coupling": 0.71}}], "agreement_of_the_methods": "HSE06, r²SCAN+rVV10 and rev-vdW-DF2 agree on the sign of the formation energy from the elements, and span 0.26 eV, or 12% of the largest. HSE06, screened hybrid, r²SCAN+rVV10 and rev-vdW-DF2 agree on its charge at mid-gap, though a level lies close to there. From the vacuum, the 4 functionals' (+1/0) levels span 0.21 eV, or 12% of HSE06's gap. From the vacuum, the 4 functionals' (0/-1) levels span 0.03 eV, or 2% of HSE06's gap.", "states": [{"charge": 1, "method": "HSE06", "net_spin_μB": 0, "structure": "One F lies 1.03 Å beyond the sheet's outer plane of atoms, in line with a site of Sb along the normal, with 1 Sb at 1.92 Å. The sheet bends by 0.6 Å across the cell.", "Bader_charges_e": ["F -0.72"], "one_electron_levels_in_the_gap_eV": {"HSE06": ["1.20: empty, 98% on Sb", "1.63: empty, 95% on Sb, 5% on F"], "r²SCAN+rVV10 with spin–orbit coupling": ["0.62 (×2): empty", "1.02 (×2): empty"]}, "charge_correction_eV": 0.6, "nearest_atoms": ["F 0.00 0.00 1.35", "Sb -0.01 0.00 -0.57", "Sb -2.36 -1.36 -1.34", "Sb 2.34 -1.37 -1.36", "Sb -0.02 2.72 -1.36", "Sb 4.04 0.02 0.47", "Sb 2.03 3.49 0.47", "Sb 2.00 -3.53 0.48", "Sb -2.06 3.50 0.47", "Sb -2.01 -3.53 0.49", "Sb -4.06 0.02 0.48"], "next_states_found": [{"higher_by_eV": {"HSE06": 0.21}, "net_spin_μB": 0, "structure": "One Sb lies 1.89 Å inwards from a site of Sb, with 1 F at 1.93 Å and 3 Sb at 2.85 Å. One F lies 2.21 Å beyond the sheet's outer plane of atoms, in line with a site of Sb on the sheet's far side along the normal, with 1 Sb at 1.93 Å. The sheet bends by 0.6 Å across the cell."}, {"higher_by_eV": {"HSE06": 0.54}, "net_spin_μB": 0, "structure": "One F lies 1.50 Å beyond the sheet's outer plane of atoms, leaning from its nearest atom, with 1 Sb at 1.97 Å. Of the host's atoms, these have drawn apart: Sb–Sb from 2.85 to 3.70 Å. The sheet bends by 0.3 Å across the cell."}]}, {"charge": 0, "method": "HSE06", "net_spin_μB": 1, "structure": "One F lies 1.50 Å beyond the sheet's outer plane of atoms, leaning from its nearest atom, with 1 Sb at 1.98 Å. Of the host's atoms, these have drawn apart: Sb–Sb from 2.85 to 3.45 Å. The sheet bends by 0.3 Å across the cell.", "largest_moments_μB": ["Sb 0.54", "Sb 0.08"], "Bader_charges_e": ["F -0.77"], "one_electron_levels_in_the_gap_eV": {"HSE06": ["0.76: down, empty, 97% on Sb"], "r²SCAN+rVV10 with spin–orbit coupling": ["0.29: empty"]}, "nearest_atoms": ["F 0.00 0.00 2.55", "Sb 0.00 1.63 1.41", "Sb 2.09 -1.79 1.06", "Sb -2.09 -1.79 1.06", "Sb 1.98 0.66 -0.42", "Sb -1.98 0.66 -0.42", "Sb 0.00 -2.85 -0.56"]}, {"charge": -1, "method": "HSE06", "net_spin_μB": 0, "structure": "One F lies 1.08 Å beyond the sheet's outer plane of atoms, in a hollow, with 3 Sb at 2.48 and 2.53 (×2) Å. The sheet bends by 0.1 Å across the cell.", "Bader_charges_e": ["F -0.84"], "one_electron_levels_in_the_gap_eV": {"HSE06": [], "r²SCAN+rVV10 with spin–orbit coupling": []}, "charge_correction_eV": 0.63, "nearest_atoms": ["F 0.00 0.00 1.98", "Sb 1.97 -1.13 0.99", "Sb -2.02 -1.14 0.99", "Sb -0.02 2.33 0.98", "Sb -0.02 -2.31 -0.67", "Sb 1.99 1.18 -0.66", "Sb -2.04 1.18 -0.66"]}], "lowest_neutral_shapes_of_the_search": [{"method": "r²SCAN+rVV10, roughly, in the small cell", "above_the_lowest_eV": 0.0, "net_spin_μB": 1, "structure": "One F lies 1.45 Å beyond the sheet's outer plane of atoms, leaning from its nearest atom, with 1 Sb at 1.99 Å. Of the host's atoms, these have drawn apart: Sb–Sb from 2.86 to 3.43 Å."}, {"method": "r²SCAN+rVV10, roughly, in the small cell", "above_the_lowest_eV": 0.03, "net_spin_μB": 1, "structure": "One F lies 1.33 Å beyond the sheet's outer plane of atoms, leaning from its nearest atom, with 1 Sb at 2.01 Å."}, {"method": "r²SCAN+rVV10, roughly, in the small cell", "above_the_lowest_eV": 0.3, "net_spin_μB": 1, "structure": "One Sb lies 1.44 Å inwards from a site of Sb, with 1 F at 1.97 Å and 3 Sb at 2.87 and 2.90 (×2) Å. One F lies 1.81 Å beyond the sheet's outer plane of atoms, in line with a site of Sb on the sheet's far side along the normal, with 1 Sb at 1.97 Å. The sheet bends by 0.2 Å across the cell."}, {"method": "r²SCAN+rVV10, roughly, in the small cell", "above_the_lowest_eV": 0.35, "net_spin_μB": 1, "structure": "One F lies 0.98 Å beyond the sheet's outer plane of atoms, leaning from its nearest atom, with 1 Sb at 1.97 Å. Of the host's atoms, these have drawn apart: Sb–Sb from 2.86 to 4.18 Å. The sheet bends by 0.1 Å across the cell."}], "run_times": ["r²SCAN+rVV10 single point in our DFT code (24 atoms): 11 s on 4 vCPUs (AMD EPYC).", "r²SCAN+rVV10 rough relaxations of the search, up to eight in turn, in our DFT code, 17 runs (25 atoms): 70 to 6,031 s each on 4 vCPUs (AMD EPYC, Intel Xeon).", "relaxations with a learned potential, and not DFT (25 atoms): 6 s on one shared H100.", "relaxations with the learned potential PET-MAD, and not DFT (25 atoms): 66 s on 16 vCPUs (AMD EPYC).", "r²SCAN+rVV10 single point in our DFT code, 5 runs (72 to 73 atoms): 46 to 93 s each on 16 vCPUs (AMD EPYC, Intel Xeon).", "r²SCAN+rVV10 relaxation in our DFT code, 11 runs (73 atoms): 125 to 1,260 s each on 16 vCPUs (AMD EPYC, AMD EPYC 9755, Intel Xeon).", "HSE06 single point in our DFT code (72 atoms): 11 s on one H200.", "HSE06 relaxation in our DFT code, 4 runs (73 atoms): 208 to 995 s each on 16 vCPUs (AMD EPYC, AMD EPYC 9755, Intel Xeon).", "HSE06 relaxation in our DFT code, 5 runs (73 atoms): 20 to 55 s each on one H100.", "HSE06 search for a lower electronic state in our DFT code, 3 runs (73 atoms): 41 to 51 s each on one H100.", "r²SCAN+rVV10 search for a lower electronic state in our DFT code, 3 runs (73 atoms): 330 to 983 s each on 16 vCPUs (AMD EPYC, Intel Xeon).", "screened hybrid single point in our DFT code (72 atoms): 38 s on one H200.", "screened hybrid single point with a search for a lower electronic state in our DFT code, 3 runs (73 atoms): 55 to 129 s each on one H100.", "rev-vdW-DF2 single point in our DFT code (72 atoms): 94 s on 16 vCPUs (Intel Xeon).", "rev-vdW-DF2 relaxation with a search for a lower electronic state in our DFT code, 3 runs (73 atoms): 81 to 429 s each on 16 vCPUs (AMD EPYC, Intel Xeon).", "r²SCAN+rVV10 spin–orbit single point in our DFT code (72 atoms): 11 s on one H200.", "r²SCAN+rVV10 spin–orbit single point with a search for a lower electronic state in our DFT code, 3 runs (73 atoms): 13 to 34 s each on one H100."]}